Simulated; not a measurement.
{"formula": "W5Mo11", "space_group": "Pm", "property": "Bader charges", "method": {"name": "r²SCAN, with Bader's analysis of the density", "program": "our DFT code", "known_error": "In our tests on over 100 crystals, our DFT code's and VASP's mean charges of an element differed by 0.01 e in the median, and by about 0.3 e at most, in perchlorates, where our DFT code's match a calculation with all the electrons."}, "notes": ["Sites are numbered by element in the order of the structure's list, and are given only where an element's atoms differ by 0.05 e or more.", "A Bader charge is not an oxidation state: in a salt it's usually smaller, and in an alloy it also counts how the atoms share the space.", "Our own script averages the atoms' charges, and gives any maximum of the density on a bond between two like atoms of a non-metal or metalloid to those atoms.", "Electrons between the atoms, as in an electride, count as an atom's unless the density has a maximum there.", "The values leave out spin–orbit coupling."], "values": {"mean_charges_e": {"W": -0.13, "Mo": 0.06}, "charges_of_unlike_sites_e": {"W1": -0.12, "W2": -0.12, "W3": -0.17, "W4": -0.11, "Mo1": 0.05, "Mo2": 0.09, "Mo3": 0.05, "Mo4": 0.05, "Mo5": 0.09, "Mo6": 0.02, "Mo7": 0.06, "Mo8": 0.06}, "mean_basin_volumes_Å3": {"W": 16.6, "Mo": 15.3}}, "structure": {"cell": {"a": 6.309, "b": 6.314, "c": 6.315, "beta": 90.01}, "sites": [["W", "1a", 0, 0, 0], ["W", "1a", 0.4991, 0, 0.9998], ["W", "1b", -0.0001, 0.5, 0.4991], ["W", "2c", 0.7493, 0.2502, 0.7493], ["Mo", "1a", 0.4992, 0, 0.4991], ["Mo", "1a", 0.9998, 0, 0.4993], ["Mo", "1b", 0.4992, 0.5, 0.4994], ["Mo", "1b", 0.4992, 0.5, 0.9999], ["Mo", "1b", 0.9998, 0.5, 0.9998], ["Mo", "2c", 0.2496, 0.2501, 0.2496], ["Mo", "2c", 0.2497, 0.2501, 0.7494], ["Mo", "2c", 0.7493, 0.2502, 0.2496]], "relaxed_in": "r²SCAN", "starting_structure": "a calculated one from the Alexandria database"}, "ground_state": {"method": "r²SCAN", "program": "our DFT code", "energy_above_hull_meV_per_atom": 5, "magnetic_order": "none"}, "run_times": {"this_property": ["Our DFT code, r²SCAN single point with Bader charges (16 atoms, 360 k-points): 37 s on 16 vCPUs (AMD EPYC)."]}}